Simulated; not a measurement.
{"material": "amorphous As₂Se₃", "defect": "electrons trapped by the film itself, singly and as a closed-shell pair", "method": "These results are calculated by density functional theory, in the hybrid HSE06 unless a key names another functional. The film is modelled by 6 periodic cells, with no surface, which were chosen from 10 for a low energy and a wide gap. First a learned NEP potential quenched them from the melt at about 0.5 K/ps under 0.3 GPa, and the learned PET-MAD-S 1.6 annealed those. r²SCAN then aged each by keeping whichever of over 100 local disturbances lowered it, and r²SCAN+rVV10 relaxed it to zero stress. Plain r²SCAN then relaxed its atoms once more. Each site is one cell, with the deepest trap that was found in it at each charge. A pair can lie elsewhere than a single carrier, or switch several bonds, so U needn't be one trap's. A plane-wave PAW code relaxed each charge at fixed volume and spin, first in r²SCAN (500 eV) from distorted starts and from the neighbouring charges' structures, and then in HSE06 (450 eV) from the best of those, at Γ. Spin–orbit coupling and zero-point motion are left out. Charged cells have Kumagai and Oba's correction, and vertical levels that of Gake et al., both in our own code, with the film's dielectric constants from perturbation theory in r²SCAN, at Γ in one to three of its cells.", "known_error": "The cell's size and the search weren't tested for this film. In oxides and nitrides each moved a site's level in HSE06 by about 0.2 eV, which is as large as many of these depths. A pair of carriers is seldom located here, and counts as trapped even where it isn't located.", "check_against_measurements": "Only one quantity was checked in a chalcogenide glass. In As₂Se₃, HSE06's U of a trapped electron or hole averaged −0.39 eV, with a standard deviation of 0.31 over 12 values, against −0.72 for native defects from photoconductivity. That has the right sign, but misses our bar of 0.3 eV, and the measured defects needn't be these.", "definitions": "A level is the Fermi level at which two relaxed charges are equal in energy, whatever barrier lies between them. A vertical level keeps the atoms of its first charge, and has no attraction between electron and hole. Each method's edges are its own highest filled and lowest empty levels of the same cell with nothing added. They can be tail states, and they and the film's own traps can lie on the miscoordinated atoms that a fast quench leaves. U is the level at which a charge gains an electron less that at which it loses one. A carrier counts as spread if under about half of it lies in a sphere of 15 atoms' volume. So small a cell can't hold a shallow, hydrogen-like state. A state with no unpaired electron is spin-restricted. Each method has its own state of each charge, which is the lowest that it found, except that one with a spread carrier has to be 0.7 eV lower to count. Charges that weren't tried can be lower, as the film itself can trap further carriers. A bond is any contact within 0.45 Å of the covalent radii's sum that no third atom bridges at over 80°. An atom's spin or share is that in its Voronoi cell.", "charges_tried": ["0", "−1", "−2"], "site": "2 of 6", "the_host_cells_atoms_by_number_of_bonds_in_r2scan": {"As": {"3": 42}, "Se": {"1": 1, "2": 61, "3": 1}}, "structure_before_relaxing_made_from_the_r2scan_host": {"lattice_angstrom": [[14.494, 0.068, 0.396], [0.068, 14.568, -0.513], [0.396, -0.513, 14.357]], "positions_angstrom": {"As1": [10.93, 11.63, 4.91], "As2": [13.83, 12.58, 3.78], "As3": [9.89, 5.62, 12.54], "As4": [3.4, 8.09, 2.64], "As5": [13.39, 6.91, 12.95], "As6": [8.78, 8.58, 1.33], "As7": [7.02, 12.93, 2.27], "As8": [2.22, 3.72, 3.93], "As9": [0.96, 13.89, 0.53], "As10": [8.11, 2.47, 8.15], "As11": [9.79, 10.97, 14.09], "As12": [0.9, 1.57, 13.09], "As13": [2.19, -0.09, 3.97], "As14": [6.58, 0.12, 13.98], "As15": [11.24, 2.15, 5.23], "As16": [5.54, 10.99, 9.55], "As17": [12.15, 12.03, 8.36], "As18": [8.19, 7.45, 4.73], "As19": [6.53, 0.18, 5.63], "As20": [7.79, 8.95, 8.49], "As21": [2.76, 6.86, 11.65], "As22": [13.9, 10.28, 12.9], "As23": [6.0, 11.96, 7.21], "As24": [8.99, 2.41, 2.54], "As25": [1.74, 11.68, 5.5], "As26": [13.85, 2.22, 7.41], "As27": [12.07, 8.32, 8.95], "As28": [14.55, 5.95, 1.38], "As29": [2.04, 4.47, 6.94], "As30": [13.28, 13.2, 11.32], "As31": [4.97, 4.11, 2.07], "As32": [10.09, 5.33, 9.08], "As33": [5.47, 10.43, 3.66], "As34": [9.59, 1.96, 13.09], "As35": [11.88, 3.47, 0.46], "As36": [6.01, 7.52, 12.16], "As37": [4.04, 13.58, 11.68], "As38": [5.71, 0.17, 9.77], "As39": [2.35, 12.79, 8.64], "As40": [0.74, 3.12, 10.23], "As41": [0.86, 7.22, 8.7], "As42": [9.81, 4.76, 2.88], "Se43": [0.17, 6.51, 3.31], "Se44": [13.04, 1.54, 12.99], "Se45": [9.16, 6.95, 10.68], "Se46": [8.12, 4.86, 7.8], "Se47": [13.84, 3.64, 1.83], "Se48": [4.46, 5.53, 0.23], "Se49": [12.86, 12.36, 13.55], "Se50": [14.12, 11.01, 10.6], "Se51": [3.93, 8.42, 13.07], "Se52": [11.25, 4.5, 4.78], "Se53": [2.15, 8.66, 10.13], "Se54": [8.8, 3.67, 11.61], "Se55": [7.56, 13.74, 7.9], "Se56": [7.6, 10.36, 6.49], "Se57": [1.93, 12.74, 12.63], "Se58": [11.95, 8.82, 12.65], "Se59": [1.31, 3.89, 12.45], "Se60": [1.05, 8.61, 2.73], "Se61": [12.46, 7.03, 0.9], "Se62": [7.85, 3.28, 0.55], "Se63": [12.17, 5.19, 11.78], "Se64": [5.92, 2.49, 9.13], "Se65": [5.86, 12.48, 12.84], "Se66": [4.18, 8.81, 4.87], "Se67": [7.93, 9.45, 14.04], "Se68": [4.81, 5.79, 10.96], "Se69": [6.83, 8.41, 2.89], "Se70": [11.56, 13.19, 3.15], "Se71": [13.1, 10.53, 4.78], "Se72": [2.73, 3.33, 1.57], "Se73": [10.27, 7.87, 3.83], "Se74": [13.64, 1.66, 5.08], "Se75": [4.16, 5.12, 4.18], "Se76": [0.34, 11.67, 1.35], "Se77": [6.46, 6.69, -0.35], "Se78": [1.54, 0.89, 10.85], "Se79": [3.31, 1.78, 4.98], "Se80": [8.2, 0.23, 12.16], "Se81": [3.23, 14.13, 1.29], "Se82": [11.47, 2.4, 7.66], "Se83": [7.84, 10.68, 10.15], "Se84": [2.68, 4.05, 9.26], "Se85": [7.67, 5.19, 3.87], "Se86": [10.96, 6.81, 7.41], "Se87": [5.4, 8.7, 8.89], "Se88": [14.09, 8.77, 7.71], "Se89": [3.8, -0.08, 8.29], "Se90": [4.55, 1.18, 13.01], "Se91": [0.75, 13.4, 6.94], "Se92": [11.13, 13.2, 10.19], "Se93": [7.74, 2.25, 5.77], "Se94": [8.55, 13.63, 0.56], "Se95": [10.75, 10.08, 7.99], "Se96": [4.03, 10.27, 1.76], "Se97": [14.15, 4.62, 7.38], "Se98": [8.2, 13.08, 4.36], "Se99": [2.48, 6.81, 6.97], "Se100": [11.18, 13.35, 6.62], "Se101": [10.08, 10.48, 1.86], "Se102": [3.63, 12.93, 4.66], "Se103": [2.9, 10.74, 7.39], "Se104": [11.06, 1.57, 1.67], "Se105": [5.94, 0.49, 3.21]}}, "gap_in_hse06_ev": 1.99, "gap_in_r2scan_ev": 1.46, "levels": [{"charges": "0/−1", "above_valence_edge_in_hse06_ev": 1.46, "below_conduction_edge_in_hse06_ev": 0.53, "above_valence_edge_in_r2scan_ev": 1.08}, {"charges": "−1/−2", "above_valence_edge_in_hse06_ev": 1.03, "below_conduction_edge_in_hse06_ev": 0.95, "above_valence_edge_in_r2scan_ev": 0.67}, {"charges": "0/−2", "above_valence_edge_in_hse06_ev": 1.24, "below_conduction_edge_in_hse06_ev": 0.74, "above_valence_edge_in_r2scan_ev": 0.87}], "vertical_levels": [{"from_charge": "−1", "to_charge": "−2", "above_valence_edge_in_hse06_ev": 1.72, "below_conduction_edge_in_hse06_ev": 0.27}], "u_by_charge_in_hse06_ev": {"−1": -0.42}, "states_in_hse06": [{"charge": "0", "unpaired_electrons": 0, "lowest_of_the_charges_tried_at_fermi_levels": "below 1.24 eV", "other_minima": [{"uncorrected_energy_over_this_in_hse06_ev": 0.31, "unpaired_electrons": 0}], "unpaired_electrons_tried_in_either_method": [0], "starts": {"HSE06": 2, "r²SCAN": 8}, "largest_force_ev_per_angstrom": 0.017, "relaxed_positions_of_atoms_that_moved_over_0.15_angstrom": {"As7": [7.13, 12.82, 2.34], "Se79": [3.46, 1.84, 4.85], "Se82": [11.36, 2.4, 7.54], "Se105": [6.01, 0.36, 3.25]}}, {"charge": "−1", "unpaired_electrons": 1, "carriers": "bound", "correction_included_in_hse06_ev": 0.07, "atoms_with_most_spin": [{"atom": "As37", "spin": 0.64, "bonds": "Se at 2.36, Se at 2.39 Å"}], "other_minima": [{"uncorrected_energy_over_this_in_hse06_ev": 0.23, "unpaired_electrons": 1}, {"uncorrected_energy_over_this_in_hse06_ev": 0.28, "unpaired_electrons": 1}], "unpaired_electrons_tried_in_either_method": [1], "starts": {"HSE06": 6, "r²SCAN": 18}, "largest_force_ev_per_angstrom": 0.031, "relaxed_positions_of_atoms_that_moved_over_0.15_angstrom": {"As4": [3.61, 7.57, 3.01], "As7": [7.15, 12.76, 2.39], "As8": [2.2, 3.74, 3.68], "As9": [1.04, 13.59, 0.37], "As10": [7.89, 2.59, 8.1], "As12": [1.08, 1.65, 13.14], "As13": [2.2, 0.09, 3.87], "As14": [6.79, 0.37, 13.99], "As16": [5.33, 11.19, 9.41], "As17": [12.27, 11.86, 8.45], "As18": [8.14, 7.33, 4.61], "As20": [7.78, 9.21, 8.78], "As21": [2.84, 6.79, 11.47], "As22": [14.05, 10.26, 12.84], "As23": [6.1, 12.08, 7.18], "As24": [9.15, 2.4, 2.5], "As25": [1.65, 11.89, 5.45], "As26": [13.46, 2.07, 7.7], "As27": [11.85, 8.23, 9.22], "As29": [1.57, 4.37, 6.94], "As30": [13.83, 13.24, 11.4], "As31": [4.89, 3.66, 0.91], "As32": [9.91, 5.44, 8.93], "As33": [5.4, 10.22, 3.82], "As34": [9.8, 1.99, 13.09], "As36": [6.07, 7.55, 11.91], "As37": [3.74, 13.62, 12.14], "As38": [5.54, 0.33, 9.79], "As41": [0.57, 7.16, 8.69], "As42": [9.98, 4.74, 2.93], "Se43": [0.01, 6.4, 3.43], "Se44": [13.24, 1.54, 12.96], "Se46": [7.87, 4.98, 7.78], "Se48": [4.38, 5.86, 0.15], "Se49": [12.97, 12.3, 13.45], "Se50": [14.35, 11.03, 10.58], "Se51": [4.0, 8.41, 12.81], "Se52": [11.2, 4.5, 4.98], "Se53": [2.09, 8.52, 9.95], "Se54": [8.97, 3.63, 11.56], "Se55": [7.46, 13.89, 8.09], "Se56": [7.85, 10.53, 6.76], "Se57": [2.39, 11.81, 12.92], "Se58": [12.11, 8.81, 12.6], "Se60": [1.32, 8.32, 3.09], "Se62": [8.12, 3.4, 0.53], "Se64": [5.67, 2.59, 8.97], "Se65": [5.84, 12.81, 12.84], "Se66": [4.53, 8.4, 5.11], "Se68": [4.9, 5.85, 10.66], "Se72": [2.53, 3.47, 1.28], "Se74": [13.5, 1.62, 5.35], "Se75": [3.81, 5.27, 4.41], "Se76": [0.34, 11.57, 1.52], "Se77": [6.43, 6.76, -0.53], "Se78": [1.82, 1.07, 10.91], "Se79": [3.5, 1.95, 4.64], "Se80": [8.42, 0.21, 12.23], "Se82": [11.07, 2.19, 7.72], "Se83": [7.48, 10.95, 10.41], "Se84": [2.48, 4.24, 9.2], "Se85": [7.73, 5.11, 3.64], "Se86": [10.6, 7.18, 7.44], "Se87": [5.36, 8.89, 8.82], "Se88": [13.77, 8.86, 7.92], "Se90": [5.26, 2.01, 13.13], "Se92": [11.96, 13.73, 9.93], "Se94": [8.62, 13.54, 0.69], "Se95": [10.66, 10.32, 9.42], "Se96": [3.8, 10.07, 2.16], "Se97": [13.7, 4.47, 7.74], "Se98": [8.28, 13.11, 4.49], "Se99": [1.9, 6.7, 6.75], "Se100": [11.08, 13.12, 6.79], "Se102": [3.54, 13.11, 4.64], "Se103": [2.88, 10.82, 7.22], "Se104": [11.13, 1.49, 1.52], "Se105": [6.0, 0.31, 3.22]}}, {"charge": "−2", "unpaired_electrons": 0, "carriers": "paired, and not located", "lowest_of_the_charges_tried_at_fermi_levels": "above 1.24 eV", "correction_included_in_hse06_ev": 0.43, "shortest_new_or_shortened_bonds_of_the_film": ["As25–As33 at 2.47 Å"], "unpaired_electrons_tried_in_either_method": [0], "starts": {"HSE06": 1, "r²SCAN": 44}, "largest_force_ev_per_angstrom": 0.037, "relaxed_positions_of_atoms_that_moved_over_0.15_angstrom": {"As4": [3.7, 7.88, 2.49], "As6": [9.03, 8.47, 1.51], "As7": [6.93, 12.76, 2.33], "As11": [9.64, 10.84, 14.03], "As12": [0.92, 1.73, 13.06], "As17": [12.33, 11.99, 8.24], "As20": [7.81, 9.04, 8.64], "As21": [2.81, 7.07, 11.99], "As25": [2.37, 11.22, 5.17], "As27": [11.91, 8.3, 9.05], "As29": [2.03, 4.65, 6.89], "As30": [13.42, 13.24, 11.25], "As31": [4.87, 3.92, 1.91], "As33": [4.58, 10.4, 4.43], "As36": [6.14, 7.51, 12.27], "As39": [2.1, 12.92, 8.52], "As41": [0.83, 7.16, 8.96], "Se45": [9.05, 6.85, 10.66], "Se48": [4.49, 5.35, 0.05], "Se49": [12.79, 12.38, 13.42], "Se51": [4.18, 8.65, 13.16], "Se53": [2.12, 8.69, 10.32], "Se59": [1.22, 4.03, 12.31], "Se60": [1.36, 8.44, 2.69], "Se66": [4.47, 7.99, 4.76], "Se67": [7.8, 9.37, 14.26], "Se68": [4.72, 5.88, 11.16], "Se69": [7.19, 8.8, 2.96], "Se71": [13.23, 10.6, 4.71], "Se72": [2.59, 3.25, 1.48], "Se73": [10.33, 7.72, 3.72], "Se75": [4.15, 5.02, 3.99], "Se78": [1.68, 1.0, 10.9], "Se83": [7.77, 10.78, 10.28], "Se88": [14.01, 8.67, 7.96], "Se91": [0.5, 13.59, 7.01], "Se92": [11.36, 13.31, 10.0], "Se93": [7.82, 2.12, 5.78], "Se94": [8.47, 13.47, 0.64], "Se96": [3.88, 10.27, 2.14], "Se98": [8.15, 12.9, 4.41], "Se99": [2.4, 6.99, 7.15], "Se101": [10.3, 10.49, 1.68], "Se102": [3.73, 13.14, 4.68]}}], "converged_relaxations_on_16_vcpus": {"HSE06": {"count": 9, "median_seconds": 711, "longest_seconds": 814}, "r²SCAN": {"count": 70, "median_seconds": 120, "longest_seconds": 369}}}